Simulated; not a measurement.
{"formula": "Cs2Mn(SO4)2·6H2O", "space_group": "P2_1/c", "property": "surface energy and band edges", "of": {"face": "(1 0 -2)", "termination": "H, with H at 0.25 Å and H at 0.62 Å beneath it as cut"}, "method": {"name": "r²SCAN+U (U = 1.7 eV on Mn) on a slab, with HSE06 for the band edges that are marked so", "program": "dft", "known_error": "Magnets with a gap are untested, and on ten faces of other crystals ionisation energies were on average 0.8 eV too low in r²SCAN and 0.4 eV off in HSE06, and up to 1.7 and 1.1 too low. No slab in those tests had a U."}, "notes": ["The slab was started in the crystal's magnetic order, and no other was tried at the face.", "The band edges are the crystal's own, and leave out the face's states in the gap.", "The moments are sizes, for each element's outermost atoms, however deep those lie. Each is within a sphere whose radius is about 0.4 of its atom's shortest bond, so a change in that bond at the face changes the value by that alone.", "The cut isn't flat, but goes round some atoms.", "The cut breaks 6.9 Cs–O (3.14 to 3.36 Å) bonds per nm², besides 6.9 H···O (1.72 to 1.80 Å) hydrogen bonds, for the two new faces together.", "With a U, the d or f electrons at a face may have several states, and no other was sought.", "The slab is bare and stoichiometric. A learned potential (PET-OMat) chose its cut and starting positions, from which r²SCAN+U relaxed it, with its middle held. A reconstruction may have been missed.", "The remaining notes are on the crystal's structure and ground state.", "In our tests on oxides of divalent Mn or Ni, the gap in r²SCAN with a U was mostly too narrow, by up to 1.8 eV.", "r²SCAN+U can choose the wrong magnetic order, or give one to a crystal that really has none."], "caution": "Some of these results are doubtful; see the notes after them.", "values": {"surface_energy_J_per_m2": 0.21, "ionisation_energy_eV": 5.12, "electron_affinity_eV": 0.81, "ionisation_energy_hse06_eV": 5.89, "electron_affinity_hse06_eV": 0.47, "gap_at_face_eV": 4.2, "empty_surface_states_below_conduction_bottom_eV": 0.12, "tensile_surface_stress_averaged_over_directions_N_per_m": 0.3, "outer_atoms_move_out_from_slab_middle_A": {"H": -1.09}, "moment_within_spheres_of_topmost_atoms_μB": {"Mn": 4.27}, "their_moment_within_spheres_in_the_crystal_μB": {"Mn": 4.29}}, "structure": {"cell": {"a": 6.388, "b": 12.946, "c": 9.388, "beta": 107.11}, "sites": [["Cs", "4e", 0.3546, 0.1441, 0.6324], ["Mn", "2a", 0, 0, 0], ["H", "4e", 0.0247, 0.6867, 0.6576], ["H", "4e", 0.079, 0.6011, 0.7814], ["H", "4e", 0.0899, 0.1312, 0.2426], ["H", "4e", 0.3182, 0.6442, 0.5205], ["H", "4e", 0.321, 0.1023, 0.219], ["H", "4e", 0.3443, 0.5661, 0.4014], ["S", "4e", 0.2612, 0.6441, 0.1025], ["O", "4e", 0.0013, 0.1138, 0.8237], ["O", "4e", 0.0613, 0.6811, 0.1376], ["O", "4e", 0.1649, 0.1149, 0.1683], ["O", "4e", 0.2007, 0.5783, 0.9681], ["O", "4e", 0.304, 0.5704, 0.4943], ["O", "4e", 0.3919, 0.7338, 0.08], ["O", "4e", 0.3977, 0.5821, 0.2299]], "relaxed_in": "r²SCAN+U (U = 1.7 eV on Mn)", "starting_structure": "a calculated one from the Materials Project", "slab": {"atoms": 310, "thickness_A": 21.3, "surface_cell": {"a": 12.95, "b": 13.45, "gamma": 90.0}}}, "ground_state": {"method": "r²SCAN+U", "program": "dft", "energy_above_hull_meV_per_atom": 0, "magnetic_order": "ferromagnetic", "kind_of_order_is_decided_in_this_method": false}, "notes_on_the_results": {"notes": ["Relaxing moves H atoms by up to 1.7 Å, so the values are of a face that has rearranged, and may no longer end as it was cut.", "The lowest of the face's empty states lies only 0.92 eV under the vacuum level, and so may reach well outside the face.", "The remaining notes are on the crystal's structure and ground state.", "The magnetic order is undecided, since the lowest states are too close to rank with confidence.", "The gap depends on the order: in r²SCAN+U and on the same k-points, another state, with opposed spins and no net moment, has a gap that is 0.07 eV wider."]}, "run_times": {"this_property": ["The learned potential PET-OMat, first guess at the structure, which DFT may not use (62 atoms): 21 s on 4 vCPUs (AMD EPYC).", "The learned potential PET-OMat, screening and relaxations of candidate slabs, 5 runs: from 7 s (at most 96 atoms) to 35 min (at most 200 atoms, 13 faces) on 16 vCPUs (AMD EPYC), summing to 48 min.", "r²SCAN+U relaxation in a fixed cell, 7 runs (spin-polarised, cell with vacuum): from 83 s (62 atoms, 6 k-points, 9 steps) to 11 min (124 atoms, 6 k-points, 15 steps) on 16 vCPUs, summing to 43 min.", "r²SCAN+U single point, 12 runs (spin-polarised): from 15 s (62 atoms, 24 k-points) to 4.5 min (124 atoms, 12 k-points, cell with vacuum) on 16 vCPUs, summing to 20 min.", "r²SCAN+U single point with band energies, 5 runs (spin-polarised): from 29 s (62 atoms, 8 k-points, bands at 1 k-point) to 22 min (310 atoms, 4 k-points, bands at 12 k-points, cell with vacuum) on 16 vCPUs (Intel Xeon), summing to 42 min.", "HSE06 single point (62 atoms, 8 k-points, spin-polarised): 50 s on 32 vCPUs (Intel Xeon).", "HSE06 single point, 2 runs (spin-polarised, cell with vacuum): 3.1 min (62 atoms, 4 k-points) and 3.3 min (186 atoms, 1 k-point) on 16 vCPUs (Intel Xeon).", "Together these used 43 vCPU-hours.", "These runs were for 4 cuts of its faces together."]}}